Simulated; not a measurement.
{"step": "Al(iPr-amd)(C2H5)2* → Al(C2H5)2* + iPr-amd*", "abbreviations": {"iPr-amd": "N,N'-diisopropylacetamidinate, C8H17N2"}, "face": "NiAl(100)", "about": "Part of a network of reactions for the thermal atomic layer deposition of NiAl on itself. The slab was cut from the crystal at rev-vdW-DF2's lattice (a = 2.881 Å), and is 8.6 Å thick, with its lowest 57% of atoms held and Al outermost. In rev-vdW-DF2 its surface energy is 26% above that of the lowest face that was tried, (110), at chemical potentials midway between those of the film's equilibria with its two neighbouring solids. In rev-vdW-DF2's tests of this slab with Cl, CO and an adatom, a finer k-mesh than the energies' moved an energy of adsorption by up to 0.02 eV (1.4%), a wider cell (where the site was the same) by 0.007 eV (0.4%), and more held layers by 0.03 eV (1.9%), where the percentages are of those energies' mean size.", "method": "Plane-wave PAW DFT in our DFT code. rev-vdW-DF2 made the structures and vibrations, from starts that learned potentials proposed, and r²SCAN+rVV10, optB88-vdW and RPBE are single points on those structures. optB88-vdW is close kin to rev-vdW-DF2, so their agreement shows little, and RPBE has no dispersion, so it binds large fragments too weakly. A star marks what is adsorbed. Each fragment is alone in its cell on a clean face, where a film that grows is crowded and rough. Energies are electronic, with no zero-point energy unless they say so. The slab is Al72Ni54, with its lowest 72 atoms held, in a cell of 1.49 nm² by 27.5 Å, with a dipole correction. Its k-mesh is 2×2 shifted for structures and 3×3 shifted for energies, which are extrapolated from a Gaussian smearing of 0.2 eV. Each energy had a search for lower electronic states. rev-vdW-DF2's also tested for a magnet, and the other methods have spin only where it found one. Wavenumbers are with the slab held still, so by the reduced mass the stretch of a bond to one of its atoms is too low, by up to about half where that atom is much the lighter. Reactants and products are each at their lowest found, and apart, from runs that aren't among those timed here. Free molecules and solids were relaxed in rev-vdW-DF2 too, in cells and meshes of their own, and each method has one cutoff for them and the slab. Atoms count as bonded within 1.22 times the sum of their covalent radii plus 0.1 Å, and hollows of different stacking aren't told apart.", "search": "The learned potential PET-MAD began 64 scans, and refined the lowest, which it also tried at 24 other places. Another learned potential climbed from 32 copies of the lowest tops. A second search began from a low pose of Al(iPr-amd)(C2H5)2* that DFT had relaxed, and DFT also tried pulling that apart. DFT tried 5 of the lowest paths, and a lower one may exist. Moves between sites and conformers are taken to be faster than the step. One calculator jumped between all these structures, which is the likely cause of any warning on its trajectory's energy.", "known_errors": ["Against 15 barriers of small molecules on Ru, Rh, Ir and NiAl, derived from measurements (three are those of functionals that match molecular beams, one of them RPBE), the mean absolute error was 0.41 eV (46% of the mean size) in rev-vdW-DF2, 0.50 (55%) in r²SCAN+rVV10, 0.35 (39%) in optB88-vdW and 0.16 (18%) in RPBE. On average rev-vdW-DF2 put the 7 from the gas 0.56 eV (77%) too low, the 5 splittings on the surface 0.29 eV (31%) too low and the 3 recombinations 0.28 eV (22%) too high. In rev-vdW-DF2, 29 differences between them of over 0.2 eV (0.87 on average) were 58% off, and 86% had the right sign. So rev-vdW-DF2 missed our pass mark (0.2 eV and 25%, with differences under 50% off and 85% right in sign). RPBE met it. Trends between faces are barely tested. No measured case had a halogen, a precursor or a large ligand, or was on Mo or a silicide.", "In all 26 whole reactions that were checked against tabulated enthalpies (of metal halides, carbonyls and RuO₄), all four methods put the way from the gaseous precursor to the film too far uphill, by a mean 1.6 to 1.9 eV a molecule (47% to 57% of the mean size). Their spread doesn't show this error, and how it's shared among the steps is unknown.", "A random 162 steps were searched again on PET-MAD alone, about three times as hard and from another seed. In rev-vdW-DF2 its top was over 0.1 eV lower (about 14% of a typical barrier) in 24, and that much higher in 11. Only 10 of the lower ones were converged saddles that lead to the products, and those were at most 0.5 eV lower.", "As a test of the program alone, VASP made r²SCAN+rVV10 single points on the same structures for 1099 steps of smaller fragments without spin. Its barriers differed from our DFT code's by a mean 0.004 eV (0.6% of their mean size), and by at most 0.03."], "outcome": "The top is a saddle that was converged on DFT's forces, with a negative curvature along its mode. DFT relaxations from its two sides gave the structures before and after it. Those could stop at 0.05 eV/Å, so either may be a shelf and no true minimum.", "top_above_the_reactants_eV": {"rev-vdW-DF2": 0.48, "r²SCAN+rVV10": 0.55, "optB88-vdW": 0.47, "RPBE": 0.31, "range": "0.24 eV, 53% of their mean size (0.08 eV without RPBE)"}, "top_above_the_free_molecule_eV": {"rev-vdW-DF2": -1.71, "r²SCAN+rVV10": -1.88, "optB88-vdW": -1.84, "RPBE": 0.86, "range": "2.74 eV, 174% of their mean size (0.17 eV without RPBE)", "signs": "differ, but only by RPBE's"}, "reaction_energy_eV": {"rev-vdW-DF2": -0.64, "r²SCAN+rVV10": -0.64, "optB88-vdW": -0.58, "RPBE": -1.5, "range": "0.92 eV, 110% of their mean size (0.06 eV without RPBE)", "signs": "agree"}, "rates": {"about": "By transition-state theory, at kT/h over the highest in free energy of the top and the two sides, with no tunnelling, diffusion or count of equivalent paths. Where two fragments meet, a constant is per site, and is to be multiplied by both coverages. The adsorbate's atoms vibrate harmonically on a rigid slab, with imaginary modes and those under 50 cm⁻¹ raised to that, which understates the entropy of what is loosely bound.", "°C": [200, 300, 400], "forward": {"rev-vdW-DF2_zero_point_change_to_the_top_eV": -0.04, "rev-vdW-DF2_prefactor_over_the_top_at_300_°C_per_s": "1.4e+13", "log10_rate_constant_per_s": {"rev-vdW-DF2": [8.4, 9.3, 9.9], "r²SCAN+rVV10": [7.7, 8.7, 9.4], "optB88-vdW": [8.6, 9.4, 10.0], "RPBE": [10.3, 10.8, 11.2], "range": [2.6, 2.1, 1.8], "range_without_RPBE": [0.9, 0.7, 0.6]}}, "backward": {"rev-vdW-DF2_zero_point_change_to_the_top_eV": -0.04, "rev-vdW-DF2_prefactor_over_the_top_at_300_°C_per_s": "3.8e+10", "log10_rate_constant_per_s": {"rev-vdW-DF2": [-0.8, 1.1, 2.5], "r²SCAN+rVV10": [-1.6, 0.5, 2.0], "optB88-vdW": [-0.1, 1.7, 3.0], "RPBE": [-8.2, -4.9, -2.7], "range": [8.1, 6.6, 5.7], "range_without_RPBE": [1.5, 1.2, 1.0]}}, "from_the_gas": {"about": "Of an ideal gas that is trapped at every collision, and then either leaves or takes this step, on 15 sites a nm².", "collisions_per_site_and_s_at_10_Pa": [5400.0, 4900.0, 4500.0], "log10_chance_per_collision": {"rev-vdW-DF2": [0.0, 0.0, 0.0], "r²SCAN+rVV10": [0.0, 0.0, 0.0], "optB88-vdW": [0.0, 0.0, 0.0], "RPBE": [-18.0, -16.4, -15.2], "range": [18.0, 16.4, 15.2], "range_without_RPBE": [0.0, 0.0, 0.0]}}}, "in_rev-vdW-DF2": {"apart": {"Al(iPr-amd)(C2H5)2*": "Al to 3 Al; C to 1 Al (×2); N to 2 Al; N to 1 Al", "Al(C2H5)2*": "Al to 4 Al; C to 1 Al", "iPr-amd*": "N to 1 Al (×2)"}, "along_the_path": {"before": {"eV_against_the_top_on_the_structures_mesh": -0.48, "parting_Al1–N32_Å": 2.03, "bonded": "Al to 3 Al; C to 1 Al (×2); N to 2 Al; N to 1 Al"}, "top": {"eV_against_the_top_on_the_structures_mesh": 0.0, "parting_Al1–N32_Å": 3.07, "bonded": "Al to 2 Al; C to 1 Al (×2); N to 2 Al; N to 1 Al"}, "after": {"eV_against_the_top_on_the_structures_mesh": -0.88, "parting_Al1–N32_Å": 4.95, "bonded": "Al to 4 Al; C to 1 Al (×2); N to 2 Al; N to 1 Al"}}, "at_the_top": {"bonds_to_the_slab_Å": {"Al1–Al(s)": [2.48, 2.85], "C2–Al(s)": [2.25], "C20–Al(s)": [2.15], "N21–Al(s)": [1.99, 2.06], "N32–Al(s)": [1.93]}, "own_bonds_Å": {"Al1–C2": 2.16, "C2–C5": 1.54, "Al1–C9": 2.0, "C9–C12": 1.54, "C16–C20": 1.53, "C20–N21": 1.58, "N21–C22": 1.52, "C22–C24": 1.53, "C22–C28": 1.53, "C20–N32": 1.48, "N32–C33": 1.49, "C33–C35": 1.54, "C33–C39": 1.53}, "bader_charge_e": -3.02, "bader_charges_e": {"Al1": 0.97, "C2": -0.86, "C5": 0.01, "C9": -0.66, "C12": 0.02, "C16": 0.02, "C20": -0.02, "N21": -1.45, "C22": 0.28, "C24": 0.01, "C28": 0.01, "N32": -1.33, "C33": 0.34, "C35": 0.02, "C39": 0.01}, "work_function_eV": {"clean": 4.24, "with_it": 3.52}, "largest_move_of_a_slab_atom_Å": 0.23, "wavenumbers_cm-1": "95i 45 62 65 79 83 90 102 112 115 129 149 157 168 172 183 190 207 210 221 227 245 250 257 266 279 286 296 299 320 366 384 394 398 425 441 495 499 531 579 583 604 646 703 776 787 838 877 879 894 897 904 923 929 931 933 944 974 977 1004 1051 1069 1086 1100 1109 1114 1137 1145 1159 1164 1177 1212 1283 1301 1307 1328 1343 1348 1355 1358 1360 1364 1369 1376 1385 1396 1407 1411 1423 1427 1433 1434 1435 1436 1444 1448 1449 1453 1476 2766 2823 2850 2852 2901 2912 2916 2922 2925 2932 2933 2951 2959 2964 2967 2973 2980 2983 2983 2991 2997 3006 3015 3021 3031 3033 3053", "structure_Å": "Al1 0.00 0.00 2.23; C2 1.52 -1.53 2.36; H3 0.76 -1.78 3.13; H4 1.72 -2.56 2.00; C5 2.78 -0.99 3.06; H6 3.67 -1.18 2.43; H7 2.95 -1.50 4.03; H8 2.74 0.09 3.25; C9 -0.01 0.87 4.03; H10 0.97 0.72 4.51; H11 -0.74 0.39 4.69; C12 -0.32 2.38 3.92; H13 -1.29 2.57 3.43; H14 -0.35 2.86 4.91; H15 0.44 2.90 3.32; C16 -1.13 -4.07 2.90; H17 -0.24 -3.45 3.08; H18 -1.64 -4.20 3.86; H19 -0.77 -5.06 2.58; C20 -1.97 -3.44 1.79; N21 -3.23 -4.36 1.49; C22 -3.97 -5.17 2.53; H23 -4.68 -5.74 1.89; C24 -4.87 -4.41 3.50; H25 -5.52 -3.70 2.96; H26 -5.53 -5.14 4.00; H27 -4.32 -3.87 4.27; C28 -3.18 -6.27 3.26; H29 -2.67 -5.91 4.17; H30 -2.43 -6.74 2.61; H31 -3.88 -7.06 3.57; N32 -2.30 -2.01 1.94; C33 -3.16 -1.57 3.08; H34 -4.13 -2.10 3.02; C35 -2.56 -1.85 4.47; H36 -1.49 -1.59 4.50; H37 -3.08 -1.25 5.23; H38 -2.64 -2.90 4.78; C39 -3.47 -0.08 3.00; H40 -4.09 0.23 3.84; H41 -4.04 0.16 2.08; H42 -2.56 0.54 2.99; Al(s) -0.66 0.69 -0.06; Al(s) 1.35 -1.36 0.12; Al(s) -0.73 -3.47 0.03; Al(s) -2.65 -5.48 -0.05; Al(s) -4.48 -3.56 0.06; Al(s) -2.57 -1.41 0.12"}}, "notes": ["Whatever has over nine atoms other than H is in a wider cell than the rest. Each energy is taken against its own cell's clean slab.", "In RPBE the reactant lies above the free molecule at this structure, so that method's rates here mean little.", "No barrier was sought between the gas and its adsorbed state."], "doubts": ["Some of these results are doubtful; see the notes after them."], "notes_on_the_results": {"doubts": ["Al(iPr-amd)(C2H5)2* is 0.37 eV higher in rev-vdW-DF2 in the lowest pose found with no bond past the usual limit."]}, "run_times": ["a search for a fragment's poses with the learned potential PET-MAD (168 atoms): 1,967 s on 16 vCPUs (Intel Xeon).", "a search for a step's saddles with the learned potential PET-MAD, 2 runs (168 atoms): 3,538 to 9,337 s each on 16 vCPUs (AMD EPYC).", "rev-vdW-DF2 search for a saddle and its ends in our DFT code, with the learned potential PET-MAD choosing the steps, 5 runs (168 atoms): 1,427 to 4,499 s each on 16 vCPUs (AMD EPYC, Intel Xeon).", "rev-vdW-DF2 relaxation of a slab in our DFT code (126 atoms): 69 s on 16 vCPUs (Intel Xeon).", "rev-vdW-DF2 single point on a slab in our DFT code, with a search for lower electronic states, 3 runs (126 to 168 atoms): 41 to 3,130 s each on 16 vCPUs (AMD EPYC, Intel Xeon).", "r²SCAN+rVV10 single point on a slab in our DFT code, with a search for lower electronic states, 2 runs (126 to 168 atoms): 311 to 625 s each on 16 vCPUs (Intel Xeon).", "optB88-vdW single point on a slab in our DFT code, with a search for lower electronic states, 2 runs (126 to 168 atoms): 125 to 259 s each on 16 vCPUs (Intel Xeon).", "RPBE single point on a slab in our DFT code, with a search for lower electronic states, 2 runs (126 to 168 atoms): 72 to 196 s each on 16 vCPUs (AMD EPYC, Intel Xeon).", "searches for saddles and their ends with a learned potential, and not DFT (168 atoms): 33 s on one shared H100.", "rev-vdW-DF2 force constants of an adsorbate by finite differences in our DFT code, 7 runs (168 atoms): 988 to 2,973 s each on 16 vCPUs (AMD EPYC, Intel Xeon)."]}